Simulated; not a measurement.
{"formula": "La4Ru2Ag", "space_group": "P1", "property": "relaxed structure and formation energy", "method": {"name": "r²SCAN", "program": "dft", "known_error": "On alloys and other crystals with few anions or none in our tests, it missed measured formation enthalpies by 0.05 eV per atom and volumes by 1.5% on average. Its competing phases and elements may have used any of our builds. Put on one zero, their energies agreed within 0.13 meV per atom in nine of ten, but about one magnetic run in fifty ended in another state."}, "notes": ["DFT took every step of the relaxation. No distortion of lower symmetry was looked for, except any that an order of spins or orbitals brings, so the crystal may be unstable against one.", "The hull is built from a list of measured and predicted phases of these elements, in the same method. Most of those were relaxed by a learned potential and then loosely by DFT, which in a few left the potential's cell as it was.", "In our tests the cohesive energies of 22 transition metals missed by 0.4 eV per atom on average, and a compound carries its elements' errors in proportion.", "The states at the Fermi level are averaged over about 0.1 eV.", "A label such as La1 counts that element's sites, in the structure's order.", "The formation energy is relative to double hcp La, hcp Ru and fcc Ag.", "Our list of phases has no other structure of this formula, so none was compared."], "values": {"formation_energy_eV_per_atom": -0.243, "energy_above_hull_meV_per_atom": 61, "cohesive_energy_eV_per_atom": 4.7, "band_gap_eV": 0.0, "states_at_fermi_level_per_eV_per_atom": 0.75, "unenhanced_sommerfeld_coefficient_mJ_per_K2_per_mol_of_atoms": 1.78, "density_g_per_cm3": 7.31, "volume_Å3_per_atom": 28.1, "magnetic_order": "none", "dimensions_of_bonding": 3, "is_polar": true, "nearest_neighbours_Å": {"La–Ru": 2.46, "Ru–Ag": 2.92}, "neighbours": {"La1": "4 Ru at 3.07 to 3.61 Å, 2 Ag at 3.14 and 3.36 Å and 4 La at 3.44 to 3.87 Å", "La2": "4 Ru (3 at 2.74 to 2.93 and 1 at 3.34 Å), 2 Ag at 3.24 and 3.52 Å and 7 La at 3.56 to 3.87 Å", "La3": "2 Ru at 2.48 and 2.99 Å, 2 Ag at 3.28 and 3.34 Å and 6 La at 3.61 to 3.93 Å [1 more Ru at 3.66 Å]", "La4": "3 Ru (1 at 2.65, 1 at 3.09 and 1 at 3.47 Å), 2 Ag at 3.23 and 3.31 Å and 6 La at 3.67 to 3.93 Å", "La5": "4 Ru at 2.85 to 3.32 Å, 1 Ag at 3.36 Å and 5 La at 3.61 to 3.85 Å", "La6": "3 Ru (1 at 2.73, 1 at 3.01 and 1 at 3.06 Å), 1 Ag at 3.14 Å and 4 La at 3.56 to 3.86 Å", "La7": "4 Ru (1 at 2.50 and 3 at 3.09 to 3.51 Å), 2 Ag at 3.11 and 3.24 Å and 5 La at 3.69 to 3.89 Å", "La8": "4 Ru (1 at 2.46, 2 at 2.94 to 3.08 and 1 at 3.61 Å), 2 Ag at 3.43 and 3.46 Å and 7 La at 3.44 to 3.92 Å", "Ru1": "7 La at 2.65 to 3.51 Å, 1 Ag at 2.92 Å and 1 Ru at 3.40 Å", "Ru2": "8 La (2 at 2.50 to 2.73 and 6 at 3.07 to 3.66 Å, the nearest two 129° apart) and 1 Ru at 3.08 Å", "Ru3": "7 La (1 at 2.48, 5 at 2.85 to 3.09 and 1 at 3.61 Å) and 3 Ru (1 at 3.08, 1 at 3.12 and 1 at 3.40 Å)", "Ru4": "7 La (1 at 2.46 and 6 at 2.78 to 3.47 Å), 1 Ag at 3.09 Å and 1 Ru at 3.12 Å", "Ag1 and Ag2": "1 Ru at 2.92 to 3.09 Å, 1 Ag at 3.04 Å and 7 La at 3.11 to 3.52 Å"}, "lowest_mixture_of_other_formulas": [{"formula": "La2Ru", "space_group": "Pnma", "share_of_atoms": 0.643, "formation_energy_eV_per_atom": -0.319, "structure_is_from": "OQMD"}, {"formula": "LaAg2", "space_group": "Imma", "share_of_atoms": 0.214, "formation_energy_eV_per_atom": -0.3, "structure_is_from": "the Materials Project"}, {"formula": "LaRu", "space_group": "P6_3/mmc", "share_of_atoms": 0.143, "formation_energy_eV_per_atom": -0.244, "structure_is_from": "OQMD"}], "energy_above_that_mixture_meV_per_atom": 61}, "structure": {"cell": {"a": 7.43, "b": 7.572, "c": 7.649, "alpha": 69.85, "beta": 84.9, "gamma": 76.87}, "sites": [["La", "1a", 0, 0, 0], ["La", "1a", 0.011, 0.4716, 0.0507], ["La", "1a", 0.3932, 0.6392, 0.6981], ["La", "1a", 0.4061, 0.1715, 0.5795], ["La", "1a", 0.5011, 0.1663, 0.0447], ["La", "1a", 0.5415, 0.641, 0.1588], ["La", "1a", 0.8414, 0.8031, 0.5696], ["La", "1a", 0.8646, 0.2898, 0.5558], ["Ru", "1a", 0.1494, 0.3592, 0.7527], ["Ru", "1a", 0.6974, 0.8724, 0.854], ["Ru", "1a", 0.6915, 0.4666, 0.8552], ["Ru", "1a", 0.7788, 0.2411, 0.2755], ["Ag", "1a", 0.1584, 0.604, 0.3626], ["Ag", "1a", 0.1773, 0.0034, 0.3561]], "relaxed_in": "r²SCAN", "before_relaxation": {"source": "a calculated one from the Alexandria database", "space_group": "P1", "cell": {"a": 7.43, "b": 7.561, "c": 7.741, "alpha": 68.69, "beta": 84.71, "gamma": 77.26}, "sites": [["La", "1a", 0, 0, 0], ["La", "1a", 0.0072, 0.4746, 0.0499], ["La", "1a", 0.386, 0.6385, 0.685], ["La", "1a", 0.4091, 0.1663, 0.5752], ["La", "1a", 0.4994, 0.1612, 0.0435], ["La", "1a", 0.5356, 0.6312, 0.1503], ["La", "1a", 0.8407, 0.8021, 0.5613], ["La", "1a", 0.8588, 0.2897, 0.5613], ["Ru", "1a", 0.1441, 0.3596, 0.7613], ["Ru", "1a", 0.6954, 0.8817, 0.8494], ["Ru", "1a", 0.6985, 0.4673, 0.853], ["Ru", "1a", 0.7518, 0.2383, 0.2742], ["Ag", "1a", 0.154, 0.599, 0.3611], ["Ag", "1a", 0.1666, 0.0171, 0.3537]]}}, "notes_on_the_results": {"notes": ["No lower state came from starting with parallel spins."]}, "run_times": {"relaxation_and_ground_state": ["The learned potential PET-MAD, first guess at the structure, which DFT may not use (14 atoms): 16 s on 4 vCPUs (AMD EPYC).", "r²SCAN single point, 10 runs (14 atoms): from 18 s (96 k-points, light settings) to 1.9 min (96 k-points, spin-polarised, light settings) on 16 vCPUs, summing to 8.4 min.", "r²SCAN relaxation, 3 runs (14 atoms): from 58 s (48 k-points, 9 steps) to 2.5 min (120 k-points, 9 steps) on 16 vCPUs (Intel Xeon), summing to 4.8 min.", "r²SCAN single point with band energies (14 atoms, 140 k-points, bands at 322 k-points): 76 s on 16 vCPUs (AMD EPYC).", "Together these used 3.9 vCPU-hours."]}}